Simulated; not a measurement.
{"material": "amorphous Ge₀.₈B₀.₂O₁.₉ on GaN", "family": "amorphous insulators on GaN and silicon carbide", "design": {"channel": "GaN", "host": "Ge", "guest": "B", "share": 0.2, "nitrogen": 0}, "what": "one periodic stack of amorphous Ge₀.₈B₀.₂O₁.₉ and GaN(0001), with two interfaces", "formula": "Ga120B8Ge32H18N120O85", "method": "Quenched from the melt with the learned potential PET-MAD, and partly relaxed in r²SCAN with the channel's inner planes held. The barriers use this stack's line-up, HSE06 edges for the channel, and dielectric-dependent PBE0 edges for the vibrating glass. The channel is two mirrored halves, whose backs are capped with hydrogen and face each other across a gap.", "check_against_measurements": {"summary": "Barriers for holes were compared with 18 photoemission values from three groups, mostly of simple oxides on GaN. A change of insulator within one group's values was 0.63 eV off, against 1.03 eV for predicting no change, but among the metal oxides alone it was hardly better than predicting no change. Barriers for electrons failed the same check (1.6 eV off, no better than no change), and oxynitrides, the interface's own dipole and the other properties are unchecked.", "properties": {"barrier for holes": {"bar": "missed, with an error in a change of 0.63 eV, where 0.5 was allowed and predicting no change gives 1.03", "least_change_taken_as_resolved": "0.65 eV"}}, "failed": {"barrier for electrons": "an error in a change of 1.63 eV, against a bar of 0.50 and 1.60 for predicting no change"}}, "known_limit": "Against 12 measured cases on GaN and SiC, ten of this method's conduction edges were within about 0.8 eV, as often high as low. MgO's was about 3 eV too low, and that of an oxide of Al and Ti 1.5 eV too high. So a change in the barrier for electrons between insulators was no better than predicting none.", "caveats": ["By our own rule, a cell is partly crystallised if its cations' strongest Bragg peak is over half a perfect crystal's. Glassy ones have 0.15 to 0.4 of it, and some lie between.", "The hybrid's gaps of these glasses can miss those of real films by about 2 eV either way. Silica's is 9.9 eV against a measured 8.9 (Afanas'ev and Stesmans, 2000), and MgO's barriers on GaN are 2.3 eV for holes and 0.1 for electrons, against a measured 1.2 and 2.8 (Supardan and colleagues, 2019)."], "quench_ps": 13.8, "partly_crystallised": false, "strongest_bragg_peak_of_the_cations": 0.246, "barriers_ev": {"electrons": 2.076, "holes": 2.1}, "r2scan_gap_at_one_k_point_ev": 1.542, "largest_force_left_ev_angstrom": 0.072, "structure_from_learned_potential": {"lattice_angstrom": [[9.567, 5.524, 0.0], [-9.567, 5.524, 0.0], [0.0, 0.0, 47.004]], "sites_fractional": [["Ga", 0.0067, 0.5025, 0.5963], ["Ga", 0.1674, 0.834, 0.5935], ["Ga", 0.0014, 0.9972, 0.5974], ["Ga", 0.1696, 0.3316, 0.5947], ["Ga", 0.3386, 0.6663, 0.595], ["Ga", 0.3357, 0.1666, 0.5962], ["Ga", 0.5039, 0.4975, 0.6], ["Ga", 0.6655, 0.8292, 0.5962], ["Ga", 0.4964, 0.9964, 0.5982], ["Ga", 0.6712, 0.329, 0.5989], ["Ga", 0.8314, 0.6603, 0.5956], ["Ga", 0.8432, 0.1739, 0.6004], ["N", 0.1732, 0.6696, 0.5824], ["N", 0.3344, 0.0012, 0.5824], ["N", 0.1658, 0.1637, 0.5825], ["N", 0.3382, 0.4997, 0.5835], ["N", 0.5017, 0.835, 0.5826], ["N", 0.5063, 0.3336, 0.5842], ["N", 0.6651, 0.6621, 0.5831], ["N", 0.8346, 0.0012, 0.5856], ["N", 0.6689, 0.1598, 0.585], ["N", 0.8367, 0.4945, 0.5831], ["N", 0.998, 0.8294, 0.5826], ["N", 0.0046, 0.3346, 0.5825], ["Ga", 0.1673, 0.6664, 0.5411], ["Ga", 0.3344, 0.0009, 0.5413], ["Ga", 0.1664, 0.1658, 0.5414], ["Ga", 0.3348, 0.5, 0.5418], ["Ga", 0.5005, 0.8345, 0.5415], ["Ga", 0.5017, 0.3342, 0.5426], ["Ga", 0.6656, 0.6653, 0.5419], ["Ga", 0.8336, 0.0011, 0.5429], ["Ga", 0.6674, 0.1656, 0.543], ["Ga", 0.8333, 0.4984, 0.5419], ["Ga", 0.999, 0.8328, 0.5413], ["Ga", 0.9999, 0.3329, 0.5416], ["N", 0.0, 0.5, 0.5281], ["N", 0.1667, 0.8333, 0.5281], ["N", 0.0, 0.0, 0.5281], ["N", 0.1667, 0.3333, 0.5281], ["N", 0.3333, 0.6667, 0.5281], ["N", 0.3333, 0.1667, 0.5281], ["N", 0.5, 0.5, 0.5281], ["N", 0.6667, 0.8333, 0.5281], ["N", 0.5, 0.0, 0.5281], ["N", 0.6667, 0.3333, 0.5281], ["N", 0.8333, 0.6667, 0.5281], ["N", 0.8333, 0.1667, 0.5281], ["Ga", 0.0, 0.5, 0.4864], ["Ga", 0.1667, 0.8333, 0.4864], ["Ga", 0.0, 0.0, 0.4864], ["Ga", 0.1667, 0.3333, 0.4864], ["Ga", 0.3333, 0.6667, 0.4864], ["Ga", 0.3333, 0.1667, 0.4864], ["Ga", 0.5, 0.5, 0.4864], ["Ga", 0.6667, 0.8333, 0.4864], ["Ga", 0.5, 0.0, 0.4864], ["Ga", 0.6667, 0.3333, 0.4864], ["Ga", 0.8333, 0.6667, 0.4864], ["Ga", 0.8333, 0.1667, 0.4864], ["N", 0.1667, 0.6667, 0.4728], ["N", 0.3333, 1.0, 0.4728], ["N", 0.1667, 0.1667, 0.4728], ["N", 0.3333, 0.5, 0.4728], ["N", 0.5, 0.8333, 0.4728], ["N", 0.5, 0.3333, 0.4728], ["N", 0.6667, 0.6667, 0.4728], ["N", 0.8333, 1.0, 0.4728], ["N", 0.6667, 0.1667, 0.4728], ["N", 0.8333, 0.5, 0.4728], ["N", 0.0, 0.8333, 0.4728], ["N", 1.0, 0.3333, 0.4728], ["Ga", 0.1667, 0.6667, 0.4312], ["Ga", 0.3333, 1.0, 0.4312], ["Ga", 0.1667, 0.1667, 0.4312], ["Ga", 0.3333, 0.5, 0.4312], ["Ga", 0.5, 0.8333, 0.4312], ["Ga", 0.5, 0.3333, 0.4312], ["Ga", 0.6667, 0.6667, 0.4312], ["Ga", 0.8333, 1.0, 0.4312], ["Ga", 0.6667, 0.1667, 0.4312], ["Ga", 0.8333, 0.5, 0.4312], ["Ga", 0.0, 0.8333, 0.4312], ["Ga", 1.0, 0.3333, 0.4312], ["N", 0.0, 0.5, 0.4175], ["N", 0.1667, 0.8333, 0.4175], ["N", 0.0, 0.0, 0.4175], ["N", 0.1667, 0.3333, 0.4175], ["N", 0.3333, 0.6667, 0.4175], ["N", 0.3333, 0.1667, 0.4175], ["N", 0.5, 0.5, 0.4175], ["N", 0.6667, 0.8333, 0.4175], ["N", 0.5, 0.0, 0.4175], ["N", 0.6667, 0.3333, 0.4175], ["N", 0.8333, 0.6667, 0.4175], ["N", 0.8333, 0.1667, 0.4175], ["Ga", 0.0, 0.5, 0.3759], ["Ga", 0.1667, 0.8333, 0.3759], ["Ga", 0.0, 0.0, 0.3759], ["Ga", 0.1667, 0.3333, 0.3759], ["Ga", 0.3333, 0.6667, 0.3759], ["Ga", 0.3333, 0.1667, 0.3759], ["Ga", 0.5, 0.5, 0.3759], ["Ga", 0.6667, 0.8333, 0.3759], ["Ga", 0.5, 0.0, 0.3759], ["Ga", 0.6667, 0.3333, 0.3759], ["Ga", 0.8333, 0.6667, 0.3759], ["Ga", 0.8333, 0.1667, 0.3759], ["N", 0.1667, 0.6667, 0.3623], ["N", 0.3333, 1.0, 0.3623], ["N", 0.1667, 0.1667, 0.3623], ["N", 0.3333, 0.5, 0.3623], ["N", 0.5, 0.8333, 0.3623], ["N", 0.5, 0.3333, 0.3623], ["N", 0.6667, 0.6667, 0.3623], ["N", 0.8333, 1.0, 0.3623], ["N", 0.6667, 0.1667, 0.3623], ["N", 0.8333, 0.5, 0.3623], ["N", 0.0, 0.8333, 0.3623], ["N", 1.0, 0.3333, 0.3623], ["H", 0.3333, 1.0, 0.3406], ["H", 0.1667, 0.1667, 0.3406], ["H", 0.3333, 0.5, 0.3406], ["H", 0.5, 0.8333, 0.3406], ["H", 0.6667, 0.6667, 0.3406], ["H", 0.6667, 0.1667, 0.3406], ["H", 0.8333, 0.5, 0.3406], ["H", 0.0, 0.8333, 0.3406], ["H", 1.0, 0.3333, 0.3406], ["Ga", 0.9898, 0.5104, 0.9998], ["Ga", 0.1686, 0.8373, 0.9997], ["Ga", 0.9975, 0.0025, 0.0054], ["Ga", 0.1628, 0.3395, 0.0002], ["Ga", 0.3321, 0.6709, 0.9997], ["Ga", 0.3434, 0.1673, 0.0007], ["Ga", 0.4952, 0.5012, 0.0021], ["Ga", 0.6614, 0.8352, 0.0002], ["Ga", 0.5036, 0.0054, 0.9969], ["Ga", 0.6707, 0.3351, 0.0016], ["Ga", 0.8224, 0.6638, 0.0027], ["Ga", 0.8284, 0.1732, 0.9977], ["N", 0.1639, 0.6689, 0.0132], ["N", 0.3344, 0.9975, 0.0142], ["N", 0.1695, 0.1707, 0.0118], ["N", 0.3276, 0.5015, 0.0138], ["N", 0.4968, 0.8356, 0.0135], ["N", 0.5032, 0.3384, 0.0142], ["N", 0.661, 0.6692, 0.0154], ["N", 0.8315, 0.0055, 0.0128], ["N", 0.6647, 0.1663, 0.0141], ["N", 0.83, 0.5064, 0.0167], ["N", 0.9957, 0.8334, 0.0126], ["N", 0.9963, 0.3408, 0.0121], ["Ga", 0.1665, 0.6666, 0.0548], ["Ga", 0.3346, 0.999, 0.0552], ["Ga", 0.1688, 0.1687, 0.0554], ["Ga", 0.3328, 0.501, 0.0554], ["Ga", 0.4992, 0.834, 0.0547], ["Ga", 0.5014, 0.3345, 0.0556], ["Ga", 0.6659, 0.667, 0.056], ["Ga", 0.8311, 0.0006, 0.0553], ["Ga", 0.6658, 0.1656, 0.0551], ["Ga", 0.8332, 0.5003, 0.0567], ["Ga", 0.9998, 0.8319, 0.0556], ["Ga", 0.9987, 0.3344, 0.0544], ["N", 0.0, 0.5, 0.0689], ["N", 0.1667, 0.8333, 0.0689], ["N", 0.0, 0.0, 0.0689], ["N", 0.1667, 0.3333, 0.0689], ["N", 0.3333, 0.6667, 0.0689], ["N", 0.3333, 0.1667, 0.0689], ["N", 0.5, 0.5, 0.0689], ["N", 0.6667, 0.8333, 0.0689], ["N", 0.5, 0.0, 0.0689], ["N", 0.6667, 0.3333, 0.0689], ["N", 0.8333, 0.6667, 0.0689], ["N", 0.8333, 0.1667, 0.0689], ["Ga", 0.0, 0.5, 0.1105], ["Ga", 0.1667, 0.8333, 0.1105], ["Ga", 0.0, 0.0, 0.1105], ["Ga", 0.1667, 0.3333, 0.1105], ["Ga", 0.3333, 0.6667, 0.1105], ["Ga", 0.3333, 0.1667, 0.1105], ["Ga", 0.5, 0.5, 0.1105], ["Ga", 0.6667, 0.8333, 0.1105], ["Ga", 0.5, 0.0, 0.1105], ["Ga", 0.6667, 0.3333, 0.1105], ["Ga", 0.8333, 0.6667, 0.1105], ["Ga", 0.8333, 0.1667, 0.1105], ["N", 0.1667, 0.6667, 0.1241], ["N", 0.3333, 1.0, 0.1241], ["N", 0.1667, 0.1667, 0.1241], ["N", 0.3333, 0.5, 0.1241], ["N", 0.5, 0.8333, 0.1241], ["N", 0.5, 0.3333, 0.1241], ["N", 0.6667, 0.6667, 0.1241], ["N", 0.8333, 1.0, 0.1241], ["N", 0.6667, 0.1667, 0.1241], ["N", 0.8333, 0.5, 0.1241], ["N", 0.0, 0.8333, 0.1241], ["N", 1.0, 0.3333, 0.1241], ["Ga", 0.1667, 0.6667, 0.1658], ["Ga", 0.3333, 1.0, 0.1658], ["Ga", 0.1667, 0.1667, 0.1658], ["Ga", 0.3333, 0.5, 0.1658], ["Ga", 0.5, 0.8333, 0.1658], ["Ga", 0.5, 0.3333, 0.1658], ["Ga", 0.6667, 0.6667, 0.1658], ["Ga", 0.8333, 1.0, 0.1658], ["Ga", 0.6667, 0.1667, 0.1658], ["Ga", 0.8333, 0.5, 0.1658], ["Ga", 0.0, 0.8333, 0.1658], ["Ga", 1.0, 0.3333, 0.1658], ["N", 0.0, 0.5, 0.1794], ["N", 0.1667, 0.8333, 0.1794], ["N", 0.0, 0.0, 0.1794], ["N", 0.1667, 0.3333, 0.1794], ["N", 0.3333, 0.6667, 0.1794], ["N", 0.3333, 0.1667, 0.1794], ["N", 0.5, 0.5, 0.1794], ["N", 0.6667, 0.8333, 0.1794], ["N", 0.5, 0.0, 0.1794], ["N", 0.6667, 0.3333, 0.1794], ["N", 0.8333, 0.6667, 0.1794], ["N", 0.8333, 0.1667, 0.1794], ["Ga", 0.0, 0.5, 0.221], ["Ga", 0.1667, 0.8333, 0.221], ["Ga", 0.0, 0.0, 0.221], ["Ga", 0.1667, 0.3333, 0.221], ["Ga", 0.3333, 0.6667, 0.221], ["Ga", 0.3333, 0.1667, 0.221], ["Ga", 0.5, 0.5, 0.221], ["Ga", 0.6667, 0.8333, 0.221], ["Ga", 0.5, 0.0, 0.221], ["Ga", 0.6667, 0.3333, 0.221], ["Ga", 0.8333, 0.6667, 0.221], ["Ga", 0.8333, 0.1667, 0.221], ["N", 0.1667, 0.6667, 0.2346], ["N", 0.3333, 1.0, 0.2346], ["N", 0.1667, 0.1667, 0.2346], ["N", 0.3333, 0.5, 0.2346], ["N", 0.5, 0.8333, 0.2346], ["N", 0.5, 0.3333, 0.2346], ["N", 0.6667, 0.6667, 0.2346], ["N", 0.8333, 1.0, 0.2346], ["N", 0.6667, 0.1667, 0.2346], ["N", 0.8333, 0.5, 0.2346], ["N", 0.0, 0.8333, 0.2346], ["N", 1.0, 0.3333, 0.2346], ["H", 0.3333, 1.0, 0.2563], ["H", 0.1667, 0.1667, 0.2563], ["H", 0.3333, 0.5, 0.2563], ["H", 0.5, 0.8333, 0.2563], ["H", 0.6667, 0.6667, 0.2563], ["H", 0.6667, 0.1667, 0.2563], ["H", 0.8333, 0.5, 0.2563], ["H", 0.0, 0.8333, 0.2563], ["H", 1.0, 0.3333, 0.2563], ["O", 0.6736, 0.2957, 0.6365], ["O", 0.069, 0.2234, 0.9128], ["O", 0.2991, 0.2568, 0.847], ["O", 0.242, 0.7471, 0.6838], ["Ge", 0.8214, 0.8536, 0.9089], ["O", 0.8453, 0.2183, 0.8157], ["Ge", 0.7739, 0.1985, 0.724], ["Ge", 0.3242, 0.3111, 0.6506], ["O", 0.2949, 0.5681, 0.904], ["O", 0.9621, 0.4147, 0.922], ["O", 0.366, 0.398, 0.9122], ["O", 0.0629, 0.5245, 0.6338], ["O", 0.6223, 0.977, 0.7868], ["O", 0.2082, 0.2737, 0.7627], ["Ge", 0.2212, 0.1082, 0.7047], ["O", 0.7849, 0.9534, 0.83], ["Ge", 0.6768, 0.2111, 0.6664], ["Ge", 0.8827, 0.3802, 0.8027], ["O", 0.3676, 0.6973, 0.6362], ["O", 0.1243, 0.4361, 0.6844], ["O", 0.6717, 0.6827, 0.9131], ["O", 0.4831, 0.3324, 0.7869], ["O", 0.1239, 0.6019, 0.7324], ["Ge", 0.7908, 0.0546, 0.8008], ["Ge", 0.631, 0.6405, 0.9488], ["O", 0.8353, 0.5151, 0.7251], ["O", 0.899, 0.7776, 0.8204], ["Ge", 0.226, 0.2886, 0.9326], ["B", 0.7699, 0.5526, 0.7057], ["Ge", 0.4553, 0.6798, 0.75], ["O", 0.3368, 0.0987, 0.7292], ["O", 0.8908, 0.8631, 0.8758], ["O", 0.4047, 0.779, 0.7705], ["Ge", 0.9164, 0.9182, 0.8399], ["O", 0.5551, 0.3101, 0.872], ["O", 0.9882, 0.6099, 0.9633], ["Ge", 0.5137, 0.2253, 0.7226], ["O", 0.4794, 0.5042, 0.9629], ["O", 0.5132, 0.7892, 0.6765], ["B", 0.5085, 0.7554, 0.6485], ["Ge", 0.2128, 0.5959, 0.7027], ["O", 0.5881, 0.9978, 0.9633], ["O", 0.4015, 0.9412, 0.8022], ["O", 0.0458, 0.5065, 0.8165], ["O", 0.1746, 0.7192, 0.9163], ["O", 0.6325, 0.7912, 0.745], ["O", 0.1643, 0.7434, 0.8351], ["O", 0.1519, 0.3552, 0.9591], ["B", 0.085, 0.6036, 0.8371], ["O", 0.4289, 0.5362, 0.77], ["O", 0.4007, 0.1476, 0.918], ["O", 0.7565, 0.5068, 0.678], ["O", 0.4766, 0.8585, 0.9117], ["Ge", 0.9281, 0.7635, 0.7829], ["O", 0.4362, 0.9668, 0.6363], ["B", 0.3719, 0.1561, 0.9455], ["O", 0.6589, 0.1513, 0.9086], ["Ge", 0.0375, 0.1604, 0.7497], ["Ge", 0.4675, 0.3891, 0.855], ["O", 0.7377, 0.6183, 0.7791], ["O", 0.9036, 0.232, 0.6379], ["O", 0.2553, 0.1726, 0.952], ["Ge", 0.5726, 0.248, 0.9046], ["O", 0.3104, 0.1646, 0.6344], ["O", 0.2715, 0.0319, 0.8368], ["O", 0.9552, 0.8644, 0.9337], ["Ge", 0.0523, 0.3792, 0.6505], ["O", 0.4908, 0.3707, 0.7301], ["O", 0.3223, 0.6765, 0.9609], ["O", 0.7932, 0.6112, 0.6323], ["O", 0.7063, 0.6268, 0.7122], ["O", 0.4455, 0.1604, 0.9687], ["O", 0.6617, 0.4022, 0.9247], ["O", 0.3622, 0.6094, 0.7183], ["O", 0.9097, 0.381, 0.7659], ["O", 0.7856, 0.3563, 0.9701], ["O", 0.5868, 0.5093, 0.8317], ["O", 0.9904, 0.6455, 0.7778], ["O", 0.2847, 0.2704, 0.6865], ["Ge", 0.8141, 0.487, 0.9452], ["O", 0.9359, 0.7329, 0.6727], ["Ge", 0.7697, 0.7888, 0.7276], ["O", 0.4652, 0.4666, 0.6387], ["O", 0.0691, 0.0731, 0.7222], ["Ge", 0.985, 0.2802, 0.9366], ["B", 0.364, 0.4987, 0.8946], ["O", 0.9398, 0.2218, 0.7314], ["Ge", 0.3042, 0.8147, 0.6506], ["O", 0.1835, 0.9723, 0.6813], ["B", 0.2165, 0.1169, 0.8403], ["Ge", 0.0584, 0.8838, 0.6557], ["Ge", 0.9651, 0.5419, 0.7487], ["Ge", 0.0453, 0.7688, 0.9397], ["O", 0.6777, 0.0517, 0.6602], ["O", 0.4268, 0.5161, 0.8697], ["O", 0.9958, 0.9702, 0.6359], ["O", 0.7456, 0.4023, 0.8136], ["Ge", 0.6288, 0.9981, 0.9276], ["O", 0.816, 0.2904, 0.6914], ["O", 0.0766, 0.0743, 0.8396], ["O", 0.8662, 0.1621, 0.9595], ["O", 0.5321, 0.1932, 0.6868], ["O", 0.6758, 0.8029, 0.9628], ["O", 0.9254, 0.0663, 0.7783], ["Ge", 0.3935, 0.3693, 0.7602], ["B", 0.4778, 0.8992, 0.7864], ["Ge", 0.0352, 0.5665, 0.8993], ["O", 0.6209, 0.7825, 0.6336], ["O", 0.8, 0.8999, 0.6975], ["Ge", 0.2296, 0.8951, 0.812], ["O", 0.9178, 0.6195, 0.9141], ["O", 0.6507, 0.0203, 0.718], ["Ge", 0.6449, 0.4724, 0.7999], ["O", 0.1554, 0.8182, 0.6342], ["O", 0.0365, 0.5381, 0.8644], ["O", 0.1803, 0.3352, 0.6356], ["O", 0.7612, 0.6036, 0.9638], ["O", 0.6519, 0.2324, 0.7429], ["B", 0.827, 0.6163, 0.6595], ["O", 0.1819, 0.8838, 0.9615], ["Ge", 0.3344, 0.7142, 0.9257], ["O", 0.1179, 0.9047, 0.7875], ["O", 0.9123, 0.8382, 0.7501], ["O", 0.7713, 0.9809, 0.9147], ["Ge", 0.6714, 0.9408, 0.6875]]}, "structure_after_r2scan": {"lattice_angstrom": [[9.567, 5.524, 0.0], [-9.567, 5.524, 0.0], [0.0, 0.0, 47.004]], "sites_fractional": [["Ga", 0.0062, 0.5018, 0.5963], ["Ga", 0.1666, 0.8341, 0.5934], ["Ga", 0.0012, 0.9973, 0.5971], ["Ga", 0.1698, 0.3317, 0.5947], ["Ga", 0.3385, 0.666, 0.5949], ["Ga", 0.3355, 0.1665, 0.5961], ["Ga", 0.5036, 0.4969, 0.5999], ["Ga", 0.6654, 0.8295, 0.5964], ["Ga", 0.4962, 0.9964, 0.5979], ["Ga", 0.6718, 0.3297, 0.5998], ["Ga", 0.8318, 0.6607, 0.5954], ["Ga", 0.8428, 0.173, 0.6006], ["N", 0.173, 0.6695, 0.5825], ["N", 0.3339, 0.001, 0.5823], ["N", 0.1661, 0.1639, 0.5825], ["N", 0.3384, 0.4997, 0.5834], ["N", 0.5016, 0.8347, 0.5825], ["N", 0.5071, 0.3334, 0.5843], ["N", 0.665, 0.6625, 0.5833], ["N", 0.8342, 0.0008, 0.5854], ["N", 0.6691, 0.1608, 0.5854], ["N", 0.8364, 0.4945, 0.5832], ["N", 0.9979, 0.8296, 0.5824], ["N", 0.0044, 0.334, 0.5825], ["Ga", 0.1673, 0.6665, 0.5412], ["Ga", 0.3344, 0.001, 0.5413], ["Ga", 0.1664, 0.166, 0.5414], ["Ga", 0.3348, 0.5001, 0.5418], ["Ga", 0.5006, 0.8345, 0.5415], ["Ga", 0.5022, 0.3343, 0.5427], ["Ga", 0.6654, 0.6654, 0.542], ["Ga", 0.8334, 0.0011, 0.5429], ["Ga", 0.6674, 0.166, 0.5432], ["Ga", 0.8331, 0.4982, 0.542], ["Ga", 0.999, 0.8329, 0.5412], ["Ga", 0.9998, 0.3329, 0.5416], ["N", 0.0, 0.5, 0.5281], ["N", 0.1667, 0.8333, 0.5281], ["N", 0.0, 0.0, 0.5281], ["N", 0.1667, 0.3333, 0.5281], ["N", 0.3333, 0.6667, 0.5281], ["N", 0.3333, 0.1667, 0.5281], ["N", 0.5, 0.5, 0.5281], ["N", 0.6667, 0.8333, 0.5281], ["N", 0.5, 0.0, 0.5281], ["N", 0.6667, 0.3333, 0.5281], ["N", 0.8333, 0.6667, 0.5281], ["N", 0.8333, 0.1667, 0.5281], ["Ga", 0.0, 0.5, 0.4864], ["Ga", 0.1667, 0.8333, 0.4864], ["Ga", 0.0, 0.0, 0.4864], ["Ga", 0.1667, 0.3333, 0.4864], ["Ga", 0.3333, 0.6667, 0.4864], ["Ga", 0.3333, 0.1667, 0.4864], ["Ga", 0.5, 0.5, 0.4864], ["Ga", 0.6667, 0.8333, 0.4864], ["Ga", 0.5, 0.0, 0.4864], ["Ga", 0.6667, 0.3333, 0.4864], ["Ga", 0.8333, 0.6667, 0.4864], ["Ga", 0.8333, 0.1667, 0.4864], ["N", 0.1667, 0.6667, 0.4728], ["N", 0.3333, 1.0, 0.4728], ["N", 0.1667, 0.1667, 0.4728], ["N", 0.3333, 0.5, 0.4728], ["N", 0.5, 0.8333, 0.4728], ["N", 0.5, 0.3333, 0.4728], ["N", 0.6667, 0.6667, 0.4728], ["N", 0.8333, 1.0, 0.4728], ["N", 0.6667, 0.1667, 0.4728], ["N", 0.8333, 0.5, 0.4728], ["N", 0.0, 0.8333, 0.4728], ["N", 1.0, 0.3333, 0.4728], ["Ga", 0.1667, 0.6667, 0.4312], ["Ga", 0.3333, 1.0, 0.4312], ["Ga", 0.1667, 0.1667, 0.4312], ["Ga", 0.3333, 0.5, 0.4312], ["Ga", 0.5, 0.8333, 0.4312], ["Ga", 0.5, 0.3333, 0.4312], ["Ga", 0.6667, 0.6667, 0.4312], ["Ga", 0.8333, 1.0, 0.4312], ["Ga", 0.6667, 0.1667, 0.4312], ["Ga", 0.8333, 0.5, 0.4312], ["Ga", 0.0, 0.8333, 0.4312], ["Ga", 1.0, 0.3333, 0.4312], ["N", 0.0, 0.5, 0.4175], ["N", 0.1667, 0.8333, 0.4175], ["N", 0.0, 0.0, 0.4175], ["N", 0.1667, 0.3333, 0.4175], ["N", 0.3333, 0.6667, 0.4175], ["N", 0.3333, 0.1667, 0.4175], ["N", 0.5, 0.5, 0.4175], ["N", 0.6667, 0.8333, 0.4175], ["N", 0.5, 0.0, 0.4175], ["N", 0.6667, 0.3333, 0.4175], ["N", 0.8333, 0.6667, 0.4175], ["N", 0.8333, 0.1667, 0.4175], ["Ga", 0.0, 0.5, 0.3759], ["Ga", 0.1667, 0.8333, 0.3759], ["Ga", 0.0, 0.0, 0.3759], ["Ga", 0.1667, 0.3333, 0.3759], ["Ga", 0.3333, 0.6667, 0.3759], ["Ga", 0.3333, 0.1667, 0.3759], ["Ga", 0.5, 0.5, 0.3759], ["Ga", 0.6667, 0.8333, 0.3759], ["Ga", 0.5, 0.0, 0.3759], ["Ga", 0.6667, 0.3333, 0.3759], ["Ga", 0.8333, 0.6667, 0.3759], ["Ga", 0.8333, 0.1667, 0.3759], ["N", 0.1667, 0.6667, 0.3623], ["N", 0.3333, 1.0, 0.3623], ["N", 0.1667, 0.1667, 0.3623], ["N", 0.3333, 0.5, 0.3623], ["N", 0.5, 0.8333, 0.3623], ["N", 0.5, 0.3333, 0.3623], ["N", 0.6667, 0.6667, 0.3623], ["N", 0.8333, 1.0, 0.3623], ["N", 0.6667, 0.1667, 0.3623], ["N", 0.8333, 0.5, 0.3623], ["N", 0.0, 0.8333, 0.3623], ["N", 1.0, 0.3333, 0.3623], ["H", 0.3333, 1.0, 0.3406], ["H", 0.1667, 0.1667, 0.3406], ["H", 0.3333, 0.5, 0.3406], ["H", 0.5, 0.8333, 0.3406], ["H", 0.6667, 0.6667, 0.3406], ["H", 0.6667, 0.1667, 0.3406], ["H", 0.8333, 0.5, 0.3406], ["H", 0.0, 0.8333, 0.3406], ["H", 1.0, 0.3333, 0.3406], ["Ga", 0.9917, 0.509, 0.9996], ["Ga", 0.169, 0.8361, 0.9994], ["Ga", 0.9966, 0.0013, 0.0053], ["Ga", 0.1639, 0.3386, 0.001], ["Ga", 0.3321, 0.6705, 0.9999], ["Ga", 0.3426, 0.1659, 0.0002], ["Ga", 0.4956, 0.5011, 0.0019], ["Ga", 0.6614, 0.8363, 0.9992], ["Ga", 0.5054, 0.0084, 0.9954], ["Ga", 0.6707, 0.3318, 0.0009], ["Ga", 0.8221, 0.6613, 0.0021], ["Ga", 0.829, 0.1715, 0.997], ["N", 0.1641, 0.6683, 0.0134], ["N", 0.3324, 0.9965, 0.0142], ["N", 0.1684, 0.1694, 0.0124], ["N", 0.329, 0.5016, 0.0141], ["N", 0.497, 0.836, 0.0131], ["N", 0.5029, 0.3369, 0.0135], ["N", 0.6616, 0.6685, 0.015], ["N", 0.831, 0.0039, 0.013], ["N", 0.6662, 0.1649, 0.0141], ["N", 0.8303, 0.5041, 0.0162], ["N", 0.9954, 0.8318, 0.0122], ["N", 0.9971, 0.34, 0.012], ["Ga", 0.1665, 0.6667, 0.0548], ["Ga", 0.3344, 0.9989, 0.055], ["Ga", 0.1685, 0.1683, 0.0555], ["Ga", 0.3331, 0.5012, 0.0555], ["Ga", 0.4994, 0.8344, 0.0544], ["Ga", 0.5013, 0.3341, 0.0553], ["Ga", 0.666, 0.6672, 0.0558], ["Ga", 0.8308, 0.0004, 0.0552], ["Ga", 0.6659, 0.1651, 0.0549], ["Ga", 0.8331, 0.5, 0.0564], ["Ga", 0.9998, 0.8316, 0.0554], ["Ga", 0.9984, 0.3343, 0.0544], ["N", 0.0, 0.5, 0.0689], ["N", 0.1667, 0.8333, 0.0689], ["N", 0.0, 0.0, 0.0689], ["N", 0.1667, 0.3333, 0.0689], ["N", 0.3333, 0.6667, 0.0689], ["N", 0.3333, 0.1667, 0.0689], ["N", 0.5, 0.5, 0.0689], ["N", 0.6667, 0.8333, 0.0689], ["N", 0.5, 0.0, 0.0689], ["N", 0.6667, 0.3333, 0.0689], ["N", 0.8333, 0.6667, 0.0689], ["N", 0.8333, 0.1667, 0.0689], ["Ga", 0.0, 0.5, 0.1105], ["Ga", 0.1667, 0.8333, 0.1105], ["Ga", 0.0, 0.0, 0.1105], ["Ga", 0.1667, 0.3333, 0.1105], ["Ga", 0.3333, 0.6667, 0.1105], ["Ga", 0.3333, 0.1667, 0.1105], ["Ga", 0.5, 0.5, 0.1105], ["Ga", 0.6667, 0.8333, 0.1105], ["Ga", 0.5, 0.0, 0.1105], ["Ga", 0.6667, 0.3333, 0.1105], ["Ga", 0.8333, 0.6667, 0.1105], ["Ga", 0.8333, 0.1667, 0.1105], ["N", 0.1667, 0.6667, 0.1241], ["N", 0.3333, 1.0, 0.1241], ["N", 0.1667, 0.1667, 0.1241], ["N", 0.3333, 0.5, 0.1241], ["N", 0.5, 0.8333, 0.1241], ["N", 0.5, 0.3333, 0.1241], ["N", 0.6667, 0.6667, 0.1241], ["N", 0.8333, 1.0, 0.1241], ["N", 0.6667, 0.1667, 0.1241], ["N", 0.8333, 0.5, 0.1241], ["N", 0.0, 0.8333, 0.1241], ["N", 1.0, 0.3333, 0.1241], ["Ga", 0.1667, 0.6667, 0.1658], ["Ga", 0.3333, 1.0, 0.1658], ["Ga", 0.1667, 0.1667, 0.1658], ["Ga", 0.3333, 0.5, 0.1658], ["Ga", 0.5, 0.8333, 0.1658], ["Ga", 0.5, 0.3333, 0.1658], ["Ga", 0.6667, 0.6667, 0.1658], ["Ga", 0.8333, 1.0, 0.1658], ["Ga", 0.6667, 0.1667, 0.1658], ["Ga", 0.8333, 0.5, 0.1658], ["Ga", 0.0, 0.8333, 0.1658], ["Ga", 1.0, 0.3333, 0.1658], ["N", 0.0, 0.5, 0.1794], ["N", 0.1667, 0.8333, 0.1794], ["N", 0.0, 0.0, 0.1794], ["N", 0.1667, 0.3333, 0.1794], ["N", 0.3333, 0.6667, 0.1794], ["N", 0.3333, 0.1667, 0.1794], ["N", 0.5, 0.5, 0.1794], ["N", 0.6667, 0.8333, 0.1794], ["N", 0.5, 0.0, 0.1794], ["N", 0.6667, 0.3333, 0.1794], ["N", 0.8333, 0.6667, 0.1794], ["N", 0.8333, 0.1667, 0.1794], ["Ga", 0.0, 0.5, 0.221], ["Ga", 0.1667, 0.8333, 0.221], ["Ga", 0.0, 0.0, 0.221], ["Ga", 0.1667, 0.3333, 0.221], ["Ga", 0.3333, 0.6667, 0.221], ["Ga", 0.3333, 0.1667, 0.221], ["Ga", 0.5, 0.5, 0.221], ["Ga", 0.6667, 0.8333, 0.221], ["Ga", 0.5, 0.0, 0.221], ["Ga", 0.6667, 0.3333, 0.221], ["Ga", 0.8333, 0.6667, 0.221], ["Ga", 0.8333, 0.1667, 0.221], ["N", 0.1667, 0.6667, 0.2346], ["N", 0.3333, 1.0, 0.2346], ["N", 0.1667, 0.1667, 0.2346], ["N", 0.3333, 0.5, 0.2346], ["N", 0.5, 0.8333, 0.2346], ["N", 0.5, 0.3333, 0.2346], ["N", 0.6667, 0.6667, 0.2346], ["N", 0.8333, 1.0, 0.2346], ["N", 0.6667, 0.1667, 0.2346], ["N", 0.8333, 0.5, 0.2346], ["N", 0.0, 0.8333, 0.2346], ["N", 1.0, 0.3333, 0.2346], ["H", 0.3333, 1.0, 0.2563], ["H", 0.1667, 0.1667, 0.2563], ["H", 0.3333, 0.5, 0.2563], ["H", 0.5, 0.8333, 0.2563], ["H", 0.6667, 0.6667, 0.2563], ["H", 0.6667, 0.1667, 0.2563], ["H", 0.8333, 0.5, 0.2563], ["H", 0.0, 0.8333, 0.2563], ["H", 1.0, 0.3333, 0.2563], ["O", 0.6929, 0.3069, 0.6374], ["O", 0.0876, 0.2039, 0.916], ["O", 0.2927, 0.2472, 0.8467], ["O", 0.2355, 0.7458, 0.6828], ["Ge", 0.8281, 0.845, 0.9083], ["O", 0.8444, 0.2142, 0.8107], ["Ge", 0.7587, 0.1974, 0.7284], ["Ge", 0.3269, 0.3117, 0.6509], ["O", 0.3011, 0.5529, 0.9061], ["O", 0.9754, 0.3976, 0.9198], ["O", 0.3778, 0.3853, 0.9127], ["O", 0.061, 0.5184, 0.6336], ["O", 0.6084, 0.9678, 0.7877], ["O", 0.1883, 0.2611, 0.7647], ["Ge", 0.2148, 0.1072, 0.7048], ["O", 0.7745, 0.9519, 0.8317], ["Ge", 0.6769, 0.2285, 0.6697], ["Ge", 0.8728, 0.3742, 0.7987], ["O", 0.3674, 0.6972, 0.636], ["O", 0.1181, 0.4316, 0.6845], ["O", 0.6759, 0.6754, 0.9127], ["O", 0.465, 0.3307, 0.7889], ["O", 0.0903, 0.6068, 0.7271], ["Ge", 0.7782, 0.0414, 0.8006], ["Ge", 0.6351, 0.6355, 0.9484], ["O", 0.7901, 0.5137, 0.7279], ["O", 0.8883, 0.7759, 0.8195], ["Ge", 0.246, 0.2853, 0.9357], ["B", 0.745, 0.5536, 0.7047], ["Ge", 0.4368, 0.6752, 0.751], ["O", 0.329, 0.0965, 0.7293], ["O", 0.8926, 0.856, 0.8749], ["O", 0.3872, 0.7762, 0.7711], ["Ge", 0.908, 0.9157, 0.8393], ["O", 0.5422, 0.2825, 0.8714], ["O", 0.9898, 0.5973, 0.9624], ["Ge", 0.5033, 0.2311, 0.7245], ["O", 0.4808, 0.5023, 0.9625], ["O", 0.508, 0.7972, 0.6764], ["B", 0.5084, 0.7608, 0.6487], ["Ge", 0.1968, 0.5935, 0.702], ["O", 0.6027, 0.991, 0.9639], ["O", 0.3894, 0.938, 0.8034], ["O", 0.0327, 0.4971, 0.814], ["O", 0.1787, 0.7059, 0.9149], ["O", 0.6137, 0.7841, 0.7455], ["O", 0.1497, 0.7313, 0.8341], ["O", 0.1647, 0.352, 0.9599], ["B", 0.0752, 0.5913, 0.8353], ["O", 0.402, 0.5304, 0.7715], ["O", 0.4065, 0.1324, 0.92], ["O", 0.753, 0.5104, 0.6778], ["O", 0.4842, 0.8466, 0.9124], ["Ge", 0.9115, 0.7567, 0.7819], ["O", 0.4355, 0.9655, 0.6358], ["B", 0.3915, 0.1464, 0.9478], ["O", 0.662, 0.1386, 0.9084], ["Ge", 0.0209, 0.14, 0.7512], ["Ge", 0.4629, 0.3724, 0.855], ["O", 0.7183, 0.6167, 0.78], ["O", 0.9084, 0.2215, 0.638], ["O", 0.286, 0.1785, 0.9568], ["Ge", 0.5742, 0.2333, 0.904], ["O", 0.3153, 0.1666, 0.6343], ["O", 0.2499, 0.0153, 0.8374], ["O", 0.9627, 0.8497, 0.9319], ["Ge", 0.0519, 0.3735, 0.6502], ["O", 0.4716, 0.3711, 0.7323], ["O", 0.3198, 0.6705, 0.9613], ["O", 0.7979, 0.6165, 0.6322], ["O", 0.6823, 0.6316, 0.7076], ["O", 0.4663, 0.1465, 0.9703], ["O", 0.6638, 0.3912, 0.923], ["O", 0.3405, 0.6065, 0.7197], ["O", 0.8944, 0.3769, 0.7613], ["O", 0.7831, 0.347, 0.9693], ["O", 0.5906, 0.4974, 0.8339], ["O", 0.9643, 0.6306, 0.7766], ["O", 0.2778, 0.2687, 0.6864], ["Ge", 0.8135, 0.4776, 0.9444], ["O", 0.9328, 0.737, 0.6733], ["Ge", 0.7503, 0.7856, 0.7269], ["O", 0.4681, 0.4668, 0.6387], ["O", 0.0609, 0.0687, 0.7219], ["Ge", 0.9999, 0.2695, 0.9365], ["B", 0.3698, 0.4849, 0.8957], ["O", 0.9116, 0.1901, 0.7346], ["Ge", 0.3035, 0.8142, 0.6502], ["O", 0.1843, 0.9749, 0.681], ["B", 0.2037, 0.1077, 0.8403], ["Ge", 0.0582, 0.8843, 0.6558], ["Ge", 0.9372, 0.539, 0.7454], ["Ge", 0.0524, 0.7545, 0.9386], ["O", 0.674, 0.0678, 0.6629], ["O", 0.4255, 0.5009, 0.8702], ["O", 0.9985, 0.9716, 0.6355], ["O", 0.7312, 0.3869, 0.8097], ["Ge", 0.637, 0.9885, 0.9277], ["O", 0.8094, 0.2982, 0.6965], ["O", 0.0661, 0.0737, 0.8388], ["O", 0.8797, 0.1581, 0.9599], ["O", 0.5315, 0.2194, 0.688], ["O", 0.6853, 0.7985, 0.9625], ["O", 0.91, 0.0366, 0.7796], ["Ge", 0.3727, 0.3648, 0.7624], ["B", 0.4634, 0.8938, 0.7874], ["Ge", 0.0393, 0.5499, 0.898], ["O", 0.622, 0.7904, 0.6341], ["O", 0.788, 0.909, 0.6991], ["Ge", 0.2139, 0.8846, 0.8116], ["O", 0.9215, 0.6013, 0.9133], ["O", 0.6277, 0.0225, 0.7197], ["Ge", 0.6335, 0.4662, 0.7997], ["O", 0.1533, 0.8175, 0.634], ["O", 0.0378, 0.5222, 0.8628], ["O", 0.1854, 0.3382, 0.6354], ["O", 0.7615, 0.5933, 0.9632], ["O", 0.6327, 0.2301, 0.7461], ["B", 0.8263, 0.6211, 0.6597], ["O", 0.187, 0.8722, 0.9606], ["Ge", 0.3389, 0.7035, 0.9259], ["O", 0.105, 0.8925, 0.7861], ["O", 0.8949, 0.8233, 0.7481], ["O", 0.7816, 0.9751, 0.9148], ["Ge", 0.6595, 0.9506, 0.6894]]}, "definitions": "The barrier for holes is the channel's valence edge less the insulator's, and that for electrons is the insulator's conduction edge less the channel's. By our own rule, the glass's valence edge passes over one filled level for every 20 anions, which in oxides usually puts it 0.2 to 0.7 eV under the highest, and with nitrogen can put it further. Its conduction edge passes over up to as many empty levels that are spread over fewer than ten atoms.", "run_times": ["r²SCAN and HSE06 on the channel's crystal (4 atoms): 11 s on 16 vCPUs (Intel Xeon).", "melt, quench and vibrations of the glass with PET-MAD, 6 runs (116 atoms): 2,607 to 2,742 s each on 4 vCPUs (AMD EPYC).", "r²SCAN relaxation of the glass in the DFT code, 6 runs (116 atoms): 144 to 982 s each on 16 vCPUs (AMD EPYC, Intel Xeon).", "levels of the glass in the DFT code, once with HSE06 and twice with dielectric-dependent PBE0, 6 runs (116 atoms): 396 to 903 s each on 16 vCPUs (AMD EPYC, Intel Xeon).", "melt and quench of the insulator on the channel with PET-MAD, 10 runs (293 atoms): 1,197 to 1,933 s each on 16 vCPUs (AMD EPYC).", "r²SCAN relaxation of the stack in the DFT code, 10 runs (383 atoms): 331 to 1,830 s each on 16 vCPUs (AMD EPYC, Intel Xeon)."]}